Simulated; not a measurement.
{"formula": "CoSi", "space_group": "P2_13", "property": "dilute substitutional solute", "of": {"solute": "Sn"}, "method": {"name": "r²SCAN supercell, relaxed in a fixed cell and corrected for its strain", "program": "dft", "known_error": "In pure non-magnetic metals, plain r²SCAN missed 22 measured heats of solution by 0.13 eV on average and up to 0.5, 32 changes of volume by 0.6 Å³ and up to 3.8, with transition metals' the worst, and 18 bindings with a vacancy by 0.07 eV and up to 0.2, and all three heats at saturation were 0.3 to 0.7 eV too high; no compound was checked."}, "notes": ["One atom of Sn took the place of one of Si or Co in a supercell of 72 atoms that repeats every 9.8 Å, and the atoms were relaxed in the fixed cell. Each of two unlike sites was calculated.", "No site between the atoms was calculated. Each relaxation kept its starting symmetry, so a lower form with less would have been missed. Zero-point motion and the entropy of vibrations are left out."], "caution": "Some of these results are doubtful; see the notes after them.", "structure": {"cell": {"a": 4.383}, "sites": [["Co", "4a", 0.1043, 0.1043, 0.1043], ["Si", "4a", 0.4064, 0.4064, 0.4064]], "relaxed_in": "r²SCAN", "starting_structure": "a measured one from the Crystallography Open Database"}, "values": {"replaces": "Si", "heat_of_solution_from_its_element_eV": 1.77, "chemical_potential_of_the_replaced_atom_for_that_heat_from_its_element_eV": -0.96, "heat_of_solution_at_saturation_eV": 1.77, "change_of_volume_Å3_per_solute_atom": 9.7}, "ground_state": {"method": "r²SCAN", "program": "dft", "energy_above_hull_meV_per_atom": 0, "magnetic_order": "none"}, "notes_on_the_results": {"notes": ["Its heat of solution on Si is 1.77 eV, counted from grey Sn (space group Fd-3m). That is for the growth of the host that favours the solute most, with a chemical potential, counted from the element at 0 K, of −0.96 eV for Si, in equilibrium with elemental Co. It would be 5.06 eV on Co, in the growth that favours each. None of the compounds of Sn that were calculated would form first in that growth, so the heat at saturation is the same. The higher that is, the less dissolves. r²SCAN puts grey tin about 0.1 eV too low beside the metal, which raises a heat that is counted from it.", "Relaxing moves the nearest atoms: 7 Co by 0.11 Å outwards on average; 6 Si by 0.05 Å outwards on average. By the cell's stress and the host's bulk modulus, each atom of Sn would swell the crystal by 9.7 Å³, or 93% of a mean atom's volume. For the fixed cell's strain, 0.06 eV has been taken off its energy there. For so large a misfit, larger cells changed the heats by up to 0.2 eV in our tests. No moment was put on the solute.", "With the Sn on Co, a check fails. The electrons or holes that it frees crowd the bands of so small a supercell, which can make its energy far too high. That bears only on a much dearer site's figure.", "The remaining notes are on the crystal's structure and ground state.", "Learned potentials relaxed some other structures of this formula and put them higher, and DFT didn't calculate them, so one may still be lower."]}, "run_times": {"this_property": ["Choice of a supercell: 2 s on 16 vCPUs (AMD EPYC).", "r²SCAN single point, 3 runs (8 atoms, 1,944 k-points): 4 s each on one H100 GPU, summing to 11 s.", "r²SCAN single point, 4 runs (72 atoms): from 2.4 min (3×3×3 k-mesh, spin-polarised) to 7.2 min (6×6×6 k-mesh) on 16 vCPUs (AMD EPYC), summing to 18 min.", "r²SCAN relaxation in a fixed cell, 4 runs (72 atoms, 3×3×3 k-mesh): from 75 s (4 steps) to 1.8 min (6 steps) on 16 vCPUs (AMD EPYC), summing to 6.0 min.", "Together these used 6.4 vCPU-hours and 11 s of an H100.", "Its runs, timed or not, include those on the perfect crystal, but not any shared ones behind its elements' energies and its competing phases."]}}